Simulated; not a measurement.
{"formula": "V2Co3Ni3", "space_group": "Pmmm", "property": "optical response and colour of a metal", "method": {"name": "r²SCAN", "program": "dft", "known_error": "In our tests on 21 metals, its reflectance near 633 nm missed the measured one by 4 percentage points in the median, but by 19 to 28 in copper, TiN and AuAl₂, and in an earlier test by 38 in VN."}, "notes": ["The spectrum is that of independent particles, without local fields or spin–orbit coupling. The free electrons' damping isn't calculated, but taken as 0.1 eV. The transitions between bands are smeared by 0.1 eV, and their lifetimes, which would smooth peaks and dips, are left out.", "A reflectance is a flat surface's at normal incidence, and the colour is that of its mirror reflection in daylight. They and ε are means over polarisations. The film is free-standing and has that mean ε, and the sunlight is AM1.5G. The sphere is far smaller than the wavelength, and a value for a range is a mean over photon energy.", "These are the figures of the magnetic order that is given, and can change much with that order. The plasma energy and colour can be far off if the moments are false.", "The lowest plasmon is taken as the first energy at which ε₁ rises through zero with an ε₂ under 2, or under 5 if that zero is sharp. The strongest peak of energy loss can lie far higher. Over 8 eV ε₁ often grazes zero, so the plasmon can be many eV wide, and another zero could have counted. Its energy hasn't been tested against measurement.", "The remaining notes are on the crystal's structure and ground state.", "r²SCAN puts the magnetic metals Cr, Fe and Co too low in energy beside many of their compounds, so one that has been made can seem unstable, most of all where that element is among its competing phases.", "r²SCAN can give a metal moments that are too large, or that the real one lacks, and can choose the wrong order."], "values": {"unscreened_plasma_energy_of_free_electrons_eV": 3.3, "least_unscreened_plasma_energy_over_polarisations_eV": 2.95, "polarisation_of_plasmon_and_onset": "along b", "lowest_plasmon_eV": 11.3, "interband_onset_eV": null, "reflectance_percent": {"450 nm": 68, "550 nm": 66, "633 nm": 69, "650 nm": 69}, "permittivity_at_633_nm": {"ε1": -6.6, "ε2": 49}, "interband_ε2": {"0.5 eV": 55, "0.75 eV": 44, "1 eV": 54, "1.25 eV": 52, "1.5 eV": 55, "2 eV": 46, "3 eV": 24, "5 eV": 6.3}, "plasmonic_quality_−ε1/ε2_at_633_nm": 0.14, "colour_CIELAB": {"L*": 86, "a*": 1, "b*": -1, "C*": 1}, "sunlight_absorbed_by_an_opaque_piece_percent": 33, "daylight_through_a_10_nm_film_percent": 9, "width_of_hyperbolic_range_eV": 0.0, "absorption_of_a_small_sphere_in_water_um2_per_um3": {"400 to 700 nm": 7.5, "700 to 1350 nm": 2.3}, "mean_interband_ε2_from_800_to_2500_nm": 51}, "structure": {"cell": {"a": 3.513, "b": 3.565, "c": 6.975}, "sites": [["V", "2q", 0, 0, 0.2499], ["Co", "1b", 0.5, 0, 0], ["Co", "1d", 0.5, 0, 0.5], ["Co", "1e", 0, 0.5, 0], ["Ni", "1g", 0, 0.5, 0.5], ["Ni", "2t", 0.5, 0.5, 0.2497]], "relaxed_in": "r²SCAN", "starting_structure": "a calculated one from the Alexandria database"}, "ground_state": {"method": "r²SCAN", "program": "dft", "energy_above_hull_meV_per_atom": 36, "magnetic_order": "ferrimagnetic"}, "notes_on_the_results": {"notes": ["The free electrons' plasma energy is 3.30 eV (3.3 along a, 3.6 along b and 3.0 along c). The plasmon is given for light polarised along b, where the crystal conducts best. That polarisation's ε₁ first rises through zero at 0.59 eV, but with an ε₂ of 58 that is too damped to count as a plasmon. The lowest zero that is sharp, or has little loss, is the plasmon at 11.30 eV.", "Up to 8 eV, the mean ε₂ of the transitions between bands has local peaks of 55 at 1.6 eV and 5.7 at 6.7 eV. For light polarised along b, the ε₂ of the transitions between bands is already over 1 at 0.3 eV, the lowest energy that is looked at, so no onset is given. A clear window, in which it stays under 1 just above the plasmon, is looked for only where the plasmon lies under 5 eV.", "The absorption of a small sphere of it in water has no strong, clear peak between 0.5 and 5 eV, but rises to 77 μm² per μm³ by 5 eV. The sphere's plasmon needs ε₁ near −3.5 and a small ε₂.", "From 0.42 eV to 0.59 eV, ε₁ is negative for one polarisation and positive for another, and that is the widest of several such stretches. But to count as hyperbolic it has to be larger in size than ε₂ in both, and no such range is 0.05 eV wide. Within that stretch it comes nearest at 0.46 eV, where ε is −0.90 + 64i along a, −11 + 75i along b and 10 + 64i along c."]}, "run_times": {"this_property": ["r²SCAN single point with independent-particle optics (8 atoms, 1,000 k-points, 138 bands, k·p interpolation between the k-points, spin-polarised): 2.0 min on 16 vCPUs (AMD EPYC)."]}}